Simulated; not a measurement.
{"formula": "Ta5Mn4Co", "space_group": "P4/mmm", "property": "relaxed structure and formation energy", "method": {"name": "r²SCAN", "program": "our DFT code", "known_error": "On magnetic metals in our tests, it missed measured formation enthalpies by 0.08 eV per atom and volumes by 2% on average. Its competing phases and elements may have used any of our builds. Put on one zero, their energies agreed within 0.13 meV per atom in nine of ten, but about one magnetic run in fifty ended in another state."}, "notes": ["A learned potential took the relaxation's first steps, and DFT finished it. No distortion of lower symmetry was looked for, except any that an order of spins or orbitals brings, so the crystal may be unstable against one.", "The values with spin–orbit coupling rest on a further run, with no atom moved and the spins started along c. All the others leave it out. In our tests on six compounds, our DFT code and VASP differed by 0.01 eV per atom on average in the coupling's effect on the formation energy.", "The hull is built from a list of measured and predicted phases of these elements, in the same method. Most of those were relaxed by a learned potential and then loosely by DFT, which in a few left the potential's cell as it was.", "In our tests the cohesive energies of 22 transition metals missed by 0.4 eV per atom on average, and a compound carries its elements' errors in proportion.", "The states at the Fermi level are averaged over about 0.1 eV.", "A label such as Ta1 counts that element's sites, in the structure's order.", "The formation energy is relative to bcc Ta, antiferromagnetic δ-Mn (lower in r²SCAN than its usual form) and ferromagnetic fcc Co (lower in r²SCAN than its usual form).", "Our list of phases has no other structure of this formula, so none was compared.", "r²SCAN puts the magnetic metals Cr, Fe and Co too low in energy beside many of their compounds, so one that has been made can seem unstable, most of all where that element is among its competing phases. In our tests, the formation energies of CoSb, Co₂P, Zr₂Co, HfCo₂, FeGe, FeSi and Cr₃Si lay about 0.1 to 0.2 eV per atom above measured ones, but those of Pt's alloys with Cr or Fe (CrPt₃, FePt, FePt₃ and Fe₃Pt) lay about as far below.", "r²SCAN can give a metal moments that are too large, or that the real one lacks, and can choose the wrong order."], "caution": "Some of these results are doubtful; see the notes after them.", "structure": {"cell": {"a": 3.05, "c": 15.252}, "sites": [["Ta", "1a", 0, 0, 0], ["Ta", "2g", 0, 0, 0.1993], ["Ta", "2g", 0, 0, 0.3983], ["Mn", "2h", 0.5, 0.5, 0.0997], ["Mn", "2h", 0.5, 0.5, 0.2995], ["Co", "1d", 0.5, 0.5, 0.5]], "relaxed_in": "r²SCAN", "before_relaxation": {"source": "a calculated one from the Alexandria database", "space_group": "P4/mmm", "cell": {"a": 3.065, "c": 15.319}, "sites": [["Ta", "1a", 0, 0, 0], ["Ta", "2g", 0, 0, 0.1993], ["Ta", "2g", 0, 0, 0.3982], ["Mn", "2h", 0.5, 0.5, 0.0999], ["Mn", "2h", 0.5, 0.5, 0.3001], ["Co", "1d", 0.5, 0.5, 0.5]]}}, "values": {"formation_energy_eV_per_atom": -0.139, "energy_above_hull_meV_per_atom": 15, "cohesive_energy_eV_per_atom": 5.88, "band_gap_eV": 0.0, "states_at_fermi_level_per_eV_per_atom": 0.26, "unenhanced_sommerfeld_coefficient_mJ_per_K2_per_mol_of_atoms": 0.62, "density_g_per_cm3": 13.85, "volume_Å3_per_atom": 14.19, "magnetic_order": "antiferromagnetic", "kind_of_order_is_decided_in_this_method": false, "net_moment_μB_per_formula_unit": 0.0, "formation_energy_with_spin_orbit_eV_per_atom": -0.151, "band_gap_with_spin_orbit_eV": 0.0, "states_at_fermi_level_with_spin_orbit_per_eV_per_atom": 0.25, "dimensions_of_bonding": 3, "is_polar": false, "nearest_neighbours_Å": {"Ta–Mn": 2.63, "Ta–Co": 2.66}, "neighbours": {"Ta1": "8 Mn at 2.64 Å and 6 Ta (2 at 3.04 and 4 at 3.05 Å)", "Ta2": "8 Mn at 2.64 Å and 6 Ta (2 at 3.04 and 4 at 3.05 Å)", "Ta3": "4 Mn at 2.63 Å, 4 Co at 2.66 Å and 6 Ta (1 at 3.04, 4 at 3.05 and 1 at 3.10 Å)", "Mn1": "8 Ta at 2.64 Å and 6 Mn (1 at 3.04 and 5 at 3.05 Å)", "Mn2": "8 Ta (4 at 2.63 and 4 at 2.64 Å), 5 Mn at 3.05 Å and 1 Co at 3.06 Å", "Co": "8 Ta at 2.66 Å, 4 Co at 3.05 Å and 2 Mn at 3.06 Å"}, "lowest_mixture_of_other_formulas": [{"formula": "TaMn", "space_group": "Pm-3m", "share_of_atoms": 0.75, "formation_energy_eV_per_atom": -0.131, "structure_is_by_analogy": true}, {"formula": "Ta2Co", "space_group": "I4/mcm", "share_of_atoms": 0.15, "formation_energy_eV_per_atom": -0.18, "structure_is_from": "the Materials Project"}, {"formula": "TaMnCo2", "space_group": "Fm-3m", "share_of_atoms": 0.1, "formation_energy_eV_per_atom": -0.286, "structure_is_from": "our own calculations"}], "energy_above_that_mixture_meV_per_atom": 15}, "notes_on_the_results": {"notes": ["The relaxed crystal is itself among the listed phases, one from Alexandria.", "The magnetic order is undecided, since the lowest states are too close to rank with confidence.", "A non-collinear magnetic order, of which none was calculated, is likely to be lower.", "It has no gap, as the valence and conduction bands overlap, by at least 0.58 eV.", "With spin–orbit coupling it has no gap, as the valence and conduction bands overlap by at least 0.49 eV. Without it there is none, as they overlap by at least 0.58 eV. The two overlaps come from different k-points, so a change in them needn't all be the coupling's."]}, "run_times": {"relaxation_and_ground_state": ["The learned potential PET-OMat, first guess at the structure, which DFT may not use (10 atoms): 8 s on 4 vCPUs (AMD EPYC).", "Our DFT code, r²SCAN single point, 11 runs (10 atoms): from 21 s (256 k-points, light settings) to 66 s (256 k-points, spin-polarised, light settings) on 4 vCPUs (Intel Xeon), summing to 7.7 min.", "Our DFT code, r²SCAN single point, 17 runs (spin-polarised): from 9 s (10 atoms, 676 k-points) to 74 s (40 atoms, 200 k-points) on 16 vCPUs, summing to 7.3 min.", "Our DFT code, r²SCAN relaxation, 6 runs (spin-polarised): from 17 s (10 atoms, 800 k-points, 4 steps) to 2.0 min (40 atoms, 200 k-points, 4 steps) on 16 vCPUs, summing to 5.1 min.", "Our DFT code, r²SCAN single point (10 atoms, 256 k-points, spin-polarised, light settings): 75 s on 4 vCPUs (Intel Xeon).", "Our DFT code, r²SCAN single point with band energies, 3 runs (40 atoms, 200 k-points, spin-polarised): from 98 s (bands at 27 k-points) to 3.0 min (bands at 114 k-points) on 16 vCPUs (AMD EPYC), summing to 6.4 min.", "Our DFT code, r²SCAN single point with density of states (40 atoms, 32 k-points, 256-point k-mesh for the density of states, spin-polarised): 2.7 min on 16 vCPUs (Intel Xeon).", "Our DFT code, r²SCAN+SOC single point with density of states (40 atoms, 32 k-points, 256-point k-mesh for the density of states): 6.3 min on 16 vCPUs (Intel Xeon).", "Our DFT code, r²SCAN+SOC single point with band energies (40 atoms, 32 k-points, bands at 14 k-points): 2.8 min on 16 vCPUs (AMD EPYC).", "Together these used 8.8 vCPU-hours."]}}